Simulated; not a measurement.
{"formula": "LaAc3N4", "space_group": "Cmmm", "property": "orbital make-up of the electronic states", "method": {"name": "r²SCAN, with Löwdin's projections of the states", "program": "our DFT code", "known_error": "In our tests on 61 crystals, our DFT code and VASP agreed within 0.05 eV on a centre and 1 point on a share nine times in ten, but another choice of orbitals often changes a share by 10 to 60% of itself, and typically moves a centre by 0.1 eV, or by 0.3 for an early metal's d and 0.7 for a metal's p."}, "notes": ["Our DFT code projects the states on free atoms' orbitals, made orthogonal by Löwdin's method, and our own script averages over energy, so counts and shares are approximate.", "A shell's centre is the mean energy of the middle 80% of its filled states, over all its element's atoms, and its marks are the means around their 10% and 90% points. Its count includes its share of the bonds, so a formally empty shell has one too.", "What a shell has below the lowest energy that is counted, as in the 2s bands of N, O and F, is left out, so its count can be short.", "Energies are from the Fermi level, and states are counted down to −12 eV. A shell may have gaps between its marks, so its centre is a mean and needn't be a level. Weight in a distant band can pull a mark far out, and the centre too.", "Densities of states are of both spins, and are converged to about 5%, except beside narrow peaks and in dips. Those at the Fermi level are averaged over about 0.1 eV, so beside a steep edge they take in its tail.", "The rest of the states lies in shells that aren't named, such as most elements' outer s, or in no orbital, as between the atoms. Most metals' empty p shells aren't projected on, so their neighbours' counts and shares take in part of that weight.", "The d shells of La and Ac are wide enough to take in part of the neighbours' states, so their weight in the filled states and at the Fermi level can be too high.", "The f shell of La is empty in the free atom, so its count is mixed in from other states, and its weight in the filled states and at the Fermi level depends much on the projection.", "The f shell of Ac is empty in the free atom, so its count is mixed in from other states, and its weight in the filled states and at the Fermi level depends much on the projection.", "The values leave out spin–orbit coupling."], "caution": "The crystal's structure or ground state is in some doubt; see the notes after the results.", "values": {"filled_shells": {"La 5d": {"electrons_per_atom": 1.4, "centre_eV": -1.83, "lower_mark_eV": -5.5, "upper_mark_eV": -0.8}, "La 4f": {"electrons_per_atom": 0.2, "centre_eV": -1.4, "lower_mark_eV": -4.4, "upper_mark_eV": -0.8}, "Ac 6d": {"electrons_per_atom": 1.4, "centre_eV": -1.88, "lower_mark_eV": -6.5, "upper_mark_eV": -0.8}, "Ac 5f": {"electrons_per_atom": 0.4, "centre_eV": -2.38, "lower_mark_eV": -10.5, "upper_mark_eV": -0.8}, "N 2p": {"electrons_per_atom": 4.0, "centre_eV": -1.5, "lower_mark_eV": -2.5, "upper_mark_eV": -0.7}}, "states_at_the_fermi_level_per_eV_per_atom": 0.032, "mean_states_per_eV_per_atom_in_ranges_from_the_fermi_level": {"−1.5 to 0 eV": 0.96, "−0.3 to 0 eV": 0.13, "0 to 0.3 eV": 0.035, "0 to 1.5 eV": 0.15}, "shares_at_the_fermi_level_percent": {"N 2p": 65, "Ac 6d": 18, "La 5d": 7, "Ac 5f": 1, "the rest": 9}, "states_at_the_fermi_level_per_eV_per_atom_of_its_element": {"La 5d": 0.017, "La 4f": 0.001, "Ac 6d": 0.015, "Ac 5f": 0.001, "N 2p": 0.041}}, "structure": {"cell": {"a": 7.75, "b": 10.954, "c": 3.874}, "sites": [["La", "2a", 0, 0, 0], ["Ac", "2b", 0.5, 0, 0], ["Ac", "4f", 0.25, 0.25, 0.5], ["N", "4h", 0.2448, 0, 0.5], ["N", "4i", 0, 0.2467, 0]], "relaxed_in": "r²SCAN", "starting_structure": "a calculated one from the Alexandria database"}, "ground_state": {"method": "r²SCAN", "program": "our DFT code", "energy_above_hull_meV_per_atom": 19, "magnetic_order": "none"}, "notes_on_the_results": {"notes": ["Within 1.5 eV of the Fermi level the density of states, per eV and atom and averaged over about 0.1 eV, is highest (1.77) at −0.95 eV. It stays above half of that from −2.28 to −0.58 eV, which reaches beyond those 1.5 eV. Within 1.5 eV of the Fermi level it is lowest (0.019) at +0.05 eV.", "The remaining notes are on the crystal's structure and ground state.", "The ground state's bands, in r²SCAN, touch or overlap only slightly, and that functional can close a real gap.", "Spin–orbit coupling takes the ground state's density of states at the Fermi level from 0.03 to 0.07 per eV per atom."]}, "run_times": {"this_property": ["Our DFT code, r²SCAN single point with density of states (8 atoms, 324 k-points, 2,057-point k-mesh for the density of states): 52 s on 16 vCPUs (Intel Xeon)."]}}